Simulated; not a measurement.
{"formula": "Ag2NiCl4", "space_group": "Cmmm", "property": "electric field gradients and quadrupole couplings", "method": {"name": "r²SCAN+U (U = 2.4 eV on Ni)", "program": "our DFT code", "known_error": "In our tests on 74 crystals, none a known magnet or with a U, 83 quadrupole couplings lay typically 10% from the measured ones, but small ones can be far off, and in four salts with nearly degenerate d orbitals Fe's Mössbauer splittings were mostly 1.6 to 3 times too large."}, "notes": ["The gradients are for atoms at rest. Vzz is the tensor's principal value of largest size. A coupling is the size of eQVzz/h, for the isotope's tabulated quadrupole moment Q (Stone, IAEA, INDC(NDS)-0833, 2021). A site's number counts its element's sites in the structure's order.", "The gradient at Ni is less sure than the known error says. In our repeats of gradients over 0.3 × 10²¹ V/m² that passed our other checks, our DFT code's and VASP's sizes differed by over a quarter at 17 of 48 sites of Ni and 12 of 44 of Ir, against 4% of all others.", "The gradients are those of the magnetic state, whose order, uneven filling of the orbitals or slight distortion can give a site a gradient or an asymmetry that the structure's symmetry forbids. Where it makes a site's atoms differ, the largest is given. An NQR line leaves out the hyperfine field of that order, which would split it.", "The remaining notes are on the crystal's structure and ground state.", "In our tests on five chlorides and bromides, the gap in r²SCAN with a U was up to 1.5 eV too narrow.", "r²SCAN+U can choose the wrong magnetic order, or give one to a crystal that really has none."], "values": {"sites": {"Ag": {"Vzz_1e21_V_per_m2": -3.33, "asymmetry": 0.08}, "Ni": {"Vzz_1e21_V_per_m2": -0.56, "asymmetry": 0.48, "isotope": "61Ni", "quadrupole_coupling_size_MHz": 2.21, "highest_NQR_line_MHz": 1.15}, "Cl1": {"Vzz_1e21_V_per_m2": 2.9, "asymmetry": 0.35, "Vzz_axis": "along c", "isotope": "35Cl", "quadrupole_coupling_size_MHz": 5.72, "highest_NQR_line_MHz": 2.92}, "Cl2": {"Vzz_1e21_V_per_m2": -4.1, "asymmetry": 0.04, "Vzz_axis": "along c", "isotope": "35Cl", "quadrupole_coupling_size_MHz": 8.11, "highest_NQR_line_MHz": 4.05}}}, "structure": {"cell": {"a": 8.228, "b": 10.869, "c": 3.599}, "sites": [["Ag", "4e", 0.25, 0.25, 0], ["Ni", "2c", 0.5, 0, 0.5], ["Cl", "4g", 0.2981, 0, 0], ["Cl", "4j", 0, 0.2761, 0.5]], "relaxed_in": "r²SCAN+U (U = 2.4 eV on Ni)", "starting_structure": "a calculated one, made by putting other elements into a structure from the Materials Project or the Crystallography Open Database and relaxing it with the learned potential PET-OMat"}, "ground_state": {"method": "r²SCAN+U", "program": "our DFT code", "energy_above_hull_meV_per_atom": 22, "magnetic_order": "antiferromagnetic"}, "notes_on_the_results": {"notes": ["By Löwdin's projections, Cl1's p orbital along the axis of Vzz holds 1.83 electrons, and the two across it 1.87 each on average; Cl2's p orbital along the axis of Vzz holds 1.89 electrons, and the two across it 1.85 each on average. These counts move charge from anions to cations, so they compare only between sites with like neighbours, and to about 0.03 electron. In our tests an imbalance of under 0.2 electron followed the gradient poorly."]}, "run_times": {"this_property": ["Our DFT code, r²SCAN+U single point with electric field gradients (14 atoms, 128 k-points, spin-polarised): 15 s on 16 vCPUs (Intel Xeon).", "Our DFT code, r²SCAN+U single point (14 atoms, 128 k-points, spin-polarised): 26 s on 16 vCPUs (Intel Xeon).", "Together these used 11 vCPU-minutes."]}}